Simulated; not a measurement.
{"formula": "Ta3Pd7Au2", "space_group": "I4/mmm", "property": "plasma frequency and Fermi velocity", "method": {"name": "r²SCAN", "program": "The DFT code and BoltzTraP2 26.3.1", "known_error": "In our tests on 28 metals, its plasma frequencies missed the measured ones by 13% in the median and were mostly too high, most of all in the magnets Fe and FeSn, at 1.7 and 2.6 times the measured."}, "notes": ["BoltzTraP2 interpolated the bands from 119 irreducible k-points. The sums over the Fermi surface are at 300 K, without spin–orbit coupling. The plasma frequency is Drude's, unscreened. All electrons are taken to have one mean free path λ, which isn't calculated. Correlations that make electrons heavier are left out."], "structure": {"cell": {"a": 3.938, "c": 24.121}, "sites": [["Ta", "2a", 0, 0, 0], ["Ta", "4e", 0, 0, 0.3344], ["Pd", "2b", 0, 0, 0.5], ["Pd", "4d", 0, 0.5, 0.25], ["Pd", "8g", 0, 0.5, 0.082], ["Au", "4e", 0, 0, 0.1662]], "relaxed_in": "r²SCAN", "starting_structure": "a calculated one, made by putting other elements into a structure from the Materials Project or the Crystallography Open Database and relaxing it with the learned potential PET-OMat"}, "values": {"plasma_frequency_eV": 3.98, "rms_fermi_velocity_1e5_m_per_s": 4.78, "resistivity_times_mean_free_path_1e-16_ohm_m2": 16.6, "lowest_plasma_frequency_eV": 2.47, "highest_plasma_frequency_eV": 4.55, "resistivity_times_mean_free_path_along_best_axis_1e-16_ohm_m2": 12.7, "resistivity_times_mean_free_path_along_worst_axis_1e-16_ohm_m2": 44.2}, "ground_state": {"method": "r²SCAN", "program": "dft", "energy_above_hull_meV_per_atom": 22, "magnetic_order": "none"}, "notes_on_the_results": {"notes": ["The plasma frequency is 4.55 eV in the ab plane and 2.47 along c, with a root mean square of 3.98. On their own k-mesh, these sums have 0.41 states per eV and atom at the Fermi level.", "The resistivity times λ is 12.7 × 10⁻¹⁶ Ω m² in the ab plane and 44.2 along c, with a harmonic mean of 16.6."]}, "run_times": {"this_property": ["r²SCAN single point with band energies (12 atoms, 256 k-points, bands at 51 k-points): 17 s on 4 vCPUs (AMD EPYC).", "r²SCAN single point with band energies, 2 runs (12 atoms, 256 k-points): 12 s (bands at 119 k-points) and 51 s (bands at 320 k-points) on 16 vCPUs.", "BoltzTraP2, band interpolation and Boltzmann transport, 2 runs (12 atoms, 8 bands): 6 s (51 irreducible k-points) and 6 s (119 irreducible k-points) on 4 vCPUs (Intel Xeon).", "Together these used 19 vCPU-minutes."]}}